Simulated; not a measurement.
{"formula": "BaZn(BO3)F", "space_group": "P-6", "property": "core-level shift in X-ray photoemission", "of": {"line": "Ba 3d", "reference": "barium, in space group 229"}, "method": {"name": "r²SCAN without spin–orbit coupling, with a core electron taken out of one atom in a supercell of 42 atoms, and the valence electrons relaxed (ΔSCF). Our own script subtracts the reference crystal's result", "program": "VASP 6.6.1, with our DFT code and pydefect 0.10.1 for a charged supercell's images", "known_error": "In our tests on 16 lines of oxides with a gap, 11 shifts were 0.4 to 1.5 eV above the measured ones, by 1.1 on average, and the others, which were Ti's and those of the narrow-gap Bi₂O₂Se, were up to 0.8 below them."}, "notes": ["The hole leaves the supercell charged. The screening part includes a correction of +0.85 eV for its periodic images, with the electrons' permittivity of 2.8 to 3.0 that our DFT code gives in r²SCAN.", "Counted from the valence band's top, as the known error's measurements of such crystals are too, a shift tells as much of that top as of the atom's charge. Counted from the Fermi level, as most spectra are, the line would lie higher by up to that top's real distance from the conduction band. The top is r²SCAN's, whose error differs between kinds of state, so a small shift between two crystals with unlike tops may be the functional's.", "A positive shift is a higher binding energy than the reference's. The initial-state part is from the level's depth in the ground state, and the screening part is positive where the hole is screened less well than in the reference. Satellites, vibrations and surfaces are left out.", "The level's depth is from the crystal's own cell, and the screening part from two runs of the supercell with the same settings, with the hole and without. There the hole's atom is a species of its own, and the others may have softer PAW files.", "The reference was calculated at its measured structure.", "The remaining notes are on the crystal's structure and ground state.", "The gap in r²SCAN is typically 20 to 30% too narrow, by our tests."], "values": {"binding_energy_from_the_valence_band_top_eV": 778.69, "binding_energy_shift_eV": -1.81, "initial_state_part_eV": -4.21, "screening_part_eV": 2.4, "counted_from": "the valence band's top", "reference_counted_from": "the Fermi level"}, "structure": {"cell": {"a": 5.062, "c": 4.294}, "sites": [["Ba", "1a", 0, 0, 0], ["Zn", "1d", "1/3", "2/3", 0.5], ["B", "1f", "2/3", "1/3", 0.5], ["O", "3k", 0.3837, 0.074, 0.5], ["F", "1c", "1/3", "2/3", 0]], "relaxed_in": "r²SCAN", "starting_structure": "a measured one from the Crystallography Open Database"}, "ground_state": {"method": "r²SCAN", "program": "our DFT code", "energy_above_hull_meV_per_atom": 8, "magnetic_order": "none"}, "run_times": {"this_property": ["Our DFT code, r²SCAN DFPT permittivity and Born charges with their ground state (7 atoms, 150 k-points, further k-points of its own for the field's response): 13 s on 4 vCPUs (AMD EPYC).", "pydefect, image-charge correction: 2 s on 4 vCPUs (Intel Xeon).", "Its runs, timed or not, include those on its reference."]}}